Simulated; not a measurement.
{"title": "Electromigration barriers: the W adatom on W(310)", "crystal": {"formula": "W", "structure": "bcc", "space group": "Im-3m (229)", "r²SCAN conventional cell's edges in Å, and its angles": [3.169, 3.169, 3.169, 90.0, 90.0, 90.0]}, "face": "An ideal cut, bare and relaxed, with no search for a reconstruction.", "method": "Plane-wave PAW DFT, in a periodic slab of 70 atoms, 8.8 Å thick, with its lowest layers held, about 15 Å of vacuum and a dipole correction, at the perfect crystal's lattice at 0 K, with no spin–orbit coupling or zero-point energy. The learned potential PET-MAD proposed the starting structures, and gives none of the values. Structures and vibrations are r²SCAN's, without spin, with 0.25 eV of Gaussian smearing and k-points about 0.21 Å⁻¹ apart. Energies are single points on an interpolated mesh that is twice as fine, extrapolated from 0.15 eV of smearing to none, each with a search for lower electronic and magnetic states at 0.31 Å⁻¹. PBEsol and RPBE take those structures, scaled to their own volumes of the crystal. The smooth cutoff's middle is 360 eV in r²SCAN and 360 eV in the others.", "lab_check": "This method missed its lab check. The main method differed from 11 measured barriers of a metal's own adatom, on faces of Al, Cu, Ir, Rh and W, by 22% on average (9 too high), and gave no value for 1 more. Our limit for passing is 20%. Vacancies, formation energies and compounds' faces are unchecked.", "our_tests": "In r²SCAN, on pure metals, larger slabs moved 47 defects' easiest barriers on average by 5% of their mean size (0.29 eV at most, and 8 by over 10%), their formation energies by 10% (0.22 eV, and 22), and 39 activation energies by 4% (0.28 eV, and 7). Denser k-points moved barriers and activation energies by under 1% on average, and δD's prefactor by up to twofold. Compounds' faces weren't tested so. A search can miss a lower form or route. ", "about": "As this defect travels it carries 1 W atom with it. A migration barrier is the highest saddle of the lowest route found on which the defect advances without end, over the lowest form that has the same atoms, which needn't lie on that route. How much it carries depends on its number too, so the activation energy adds its formation energy, with atoms taken from or given to the bulk. δD is its number per area in equilibrium, with its vibrations' entropy, times its diffusion coefficient and an atom's volume, on a terrace with no steps or thermal expansion. Neither δD nor the activation energy is given where it forms for under 0.15 eV in this slab, since a face with so cheap a defect wouldn't stay as it was cut. Rates are from classical harmonic transition-state theory, with the forms in equilibrium with each other, and are poor for barriers under about 0.15 eV. All methods use r²SCAN's vibrations of all the free atoms, in which any mode under 0.6 THz counts as that, but for a saddle's unstable one. Diffusion is that of a walk on the listed hops. A hop with no prefactor of its own takes that of r²SCAN's limiting one, and a form with no vibrations of its own takes the entropy of r²SCAN's lowest. The walk's count of parallel paths can be threefold off. The temperatures stand for a working chip, an accelerated test and the hottest step in making its wiring, at zero pressure. The current's force isn't calculated here. Lengths are in Å, volumes in Å³, charges in e and moments in μB. Bader charges are rough, and are left out where the program found their basins unstable.", "search": {"about": "The potential tried the extra atom's hops, alone and in exchange with a neighbour. The defect could have at most two further misplaced atoms or empty sites, within about 5 Å, and no deeper than 1.6 Å. It sought no saddle over 7 eV. r²SCAN screened the likely hops by single points, and refined the lowest routes by climbing-image elastic bands.", "on the potential": {"forms": 2, "elastic bands": 79}, "in r²SCAN": {"single points": 8, "relaxations": 4, "elastic bands": 5}}, "formation energy of its lowest form, eV": {"r²SCAN": 0.32, "PBEsol": 0.33, "RPBE": 0.25, "spread": "0.07 eV, or 24% of their mean size"}, "supercell": [[11.0915, 5.0106, 0.0], [0.0, 10.0212, 0.0], [0.0, 0.0, 24.0]], "top layers of the clean face, in r²SCAN": {"W": {"mean Bader charge": -0.07}}, "forms, with energies over each method's lowest": [{"form": 1, "energy, eV": {"r²SCAN": 0.0, "PBEsol": 0.0, "RPBE": 0.0}, "in r²SCAN": {"parts": [{"part": "W adatom", "height over the top": 0.97, "straight beneath": "W, 9.8 down", "neighbours": {"W": "4 at 2.59, 1 at 2.97"}, "Bader charge": -0.37}], "structure": {"elements, in order": "W71", "positions": [[1.5845, 2.0042, 6.5], [3.169, 4.0085, 7.5021], [3.169, 11.0233, 8.5042], [1.5845, 3.0064, 9.5064], [3.169, 7.0148, 6.5], [4.7535, 9.0191, 7.5021], [4.7535, 6.0127, 8.5042], [3.169, 8.017, 9.5064], [4.7535, 12.0254, 6.5], [6.338, 4.0085, 7.5021], [6.338, 11.0233, 8.5042], [4.7535, 3.0064, 9.5064], [6.338, 7.0148, 6.5], [7.9225, 9.0191, 7.5021], [7.9225, 6.0127, 8.5042], [6.338, 8.017, 9.5064], [7.9225, 12.0254, 6.5], [9.507, 14.0297, 7.5021], [9.507, 11.0233, 8.5042], [7.9225, 13.0276, 9.5064], [9.507, 7.0148, 6.5], [0.0, 4.0085, 7.5021], [0.0, 1.0021, 8.5042], [9.507, 8.017, 9.5064], [0.0, 7.0148, 6.5], [1.5845, 9.0191, 7.5021], [1.5845, 6.0127, 8.5042], [0.0, 8.017, 9.5064], [1.5846, 10.0279, 10.4983], [3.1766, 2.0094, 11.5094], [1.5844, 4.0028, 12.4986], [1.5843, 0.9882, 13.4647], [3.1611, 2.9956, 14.5498], [0.0362, 10.0561, 15.3677], [3.1686, 5.0216, 10.5062], [4.7548, 7.0099, 11.5084], [3.1761, 9.0046, 12.5027], [3.1752, 6.0105, 13.53], [4.7498, 8.0479, 14.5062], [1.5845, 5.0485, 15.3222], [4.7539, 10.0311, 10.5056], [6.3454, 12.0199, 11.5074], [4.7644, 4.0019, 12.4785], [4.7618, 11.0285, 13.513], [6.3392, 3.0646, 14.5049], [3.132, 10.0568, 15.3675], [6.3364, 5.0197, 10.511], [7.9152, 7.0092, 11.5074], [6.3397, 9.003, 12.492], [6.3313, 6.0252, 13.5421], [7.9216, 8.0751, 14.5052], [4.7565, 4.9242, 15.3238], [7.924, 10.0303, 10.511], [9.5056, 12.0204, 11.5084], [7.9208, 3.9926, 12.4919], [7.929, 11.0357, 13.5419], [9.5108, 13.0582, 14.5061], [6.3046, 9.9309, 15.3239], [9.5067, 5.0205, 10.5054], [-0.0076, 2.0094, 11.5091], [9.496, 9.0123, 12.4787], [9.4986, 6.0177, 13.513], [0.008, 2.9952, 14.5498], [7.9558, 4.9198, 15.324], [0.0003, 5.0216, 10.5062], [1.5844, 7.0093, 11.5132], [-0.0071, 9.0044, 12.5025], [-0.0064, 6.0104, 13.5299], [1.5843, 8.0357, 14.5198], [9.504, 9.9344, 15.324], [1.5844, 1.9068, 16.2854]]}}}, {"form": 2, "energy, eV": {"r²SCAN": 1.92, "PBEsol": 1.94, "RPBE": 1.71}, "in r²SCAN": {"parts": [{"part": "W adatom", "height over the top": 1.51, "straight beneath": "W, 9.3 down", "neighbours": {"W": "1 at 2.44, 2 at 2.49"}}]}}], "hops, with energies likewise": [{"hop": 1, "from form": 1, "to form": 2, "moves": ["W goes 2.48 Å"], "saddle, eV": {"r²SCAN": 2.08, "PBEsol": 2.1, "RPBE": 1.9}, "r²SCAN Vineyard prefactor from form 1, THz": 3.1}, {"hop": 2, "from form": 2, "to form": 1, "moves": ["W goes 3.23 Å"], "saddle, eV": {"r²SCAN": 2.95, "PBEsol": 2.91, "RPBE": 2.75}, "r²SCAN Vineyard prefactor from form 1, THz": 7.3}, {"hop": 3, "from form": 1, "to form": 1, "moves": ["W goes 3.27 Å, from off the sites to W's site", "W goes 2.63 Å, from W's site to off the sites"], "saddle, eV": {"r²SCAN": 3.03, "PBEsol": 2.96, "RPBE": 2.77}, "r²SCAN Vineyard prefactor from form 1, THz": 27.0}], "directions": {"along [001]": {"the hops in one period of r²SCAN's route, each in some orientation and sense": [1, 1], "limiting hop": {"r²SCAN": 1, "PBEsol": 1, "RPBE": 1}, "migration barrier, eV": {"r²SCAN": 2.08, "PBEsol": 2.1, "RPBE": 1.9, "spread": "0.20 eV, or 10% of their mean size"}, "activation energy, with its formation, eV": {"r²SCAN": 2.41, "PBEsol": 2.43, "RPBE": 2.15, "spread": "0.28 eV, or 12% of their mean size"}, "rates": {"r²SCAN unstable mode, i THz": 1.5, "r²SCAN Vineyard prefactor from form 1, in the fixed cell, THz": 3.1, "log10 of the passages over one such saddle each way, per second, over the number of defects in the lowest form": {"100 °C": {"r²SCAN": -15.6, "PBEsol": -15.9, "RPBE": -13.2, "spread": 2.7}, "300 °C": {"r²SCAN": -5.8, "PBEsol": -6.0, "RPBE": -4.2, "spread": 1.8}, "400 °C": {"r²SCAN": -3.1, "PBEsol": -3.3, "RPBE": -1.7, "spread": 1.6}}}, "log10 of the defect's own diffusion coefficient at 300 °C, in cm²/s": {"r²SCAN": -21.1, "PBEsol": -21.3, "RPBE": -19.5}, "log10 of δD, in cm³/s": {"100 °C": {"r²SCAN": -42.7, "PBEsol": -43.0, "RPBE": -39.3, "spread": 3.7}, "300 °C": {"r²SCAN": -31.3, "PBEsol": -31.5, "RPBE": -29.1, "spread": 2.4}, "400 °C": {"r²SCAN": -28.2, "PBEsol": -28.4, "RPBE": -26.3, "spread": 2.1}}, "limiting saddle, in r²SCAN": {"moving atoms": [{"element": "W", "off the straight line": 0.22, "neighbours": {"W": "1 at 2.38, 1 at 2.42, 1 at 2.83"}, "Bader charge": -0.26}], "structure": {"elements, in order": "W71", "positions": [[1.5845, 2.0042, 6.5], [3.169, 4.0085, 7.5021], [3.169, 11.0233, 8.5042], [1.5845, 3.0064, 9.5064], [3.169, 7.0148, 6.5], [4.7535, 9.0191, 7.5021], [4.7535, 6.0127, 8.5042], [3.169, 8.017, 9.5064], [4.7535, 12.0254, 6.5], [6.338, 4.0085, 7.5021], [6.338, 11.0233, 8.5042], [4.7535, 3.0064, 9.5064], [6.338, 7.0148, 6.5], [7.9225, 9.0191, 7.5021], [7.9225, 6.0127, 8.5042], [6.338, 8.017, 9.5064], [7.9225, 12.0254, 6.5], [9.507, 14.0297, 7.5021], [9.507, 11.0233, 8.5042], [7.9225, 13.0276, 9.5064], [9.507, 7.0148, 6.5], [0.0, 4.0085, 7.5021], [0.0, 1.0021, 8.5042], [9.507, 8.017, 9.5064], [0.0, 7.0148, 6.5], [1.5845, 9.0191, 7.5021], [1.5845, 6.0127, 8.5042], [0.0, 8.017, 9.5064], [1.5844, 10.0308, 10.5056], [3.1691, 2.0031, 11.4946], [1.5611, 4.019, 12.5127], [1.5748, 0.9778, 13.5137], [3.2114, 2.9811, 14.4154], [0.0046, 9.9318, 15.3264], [3.1676, 5.0222, 10.4991], [4.7555, 7.01, 11.5159], [3.173, 9.0052, 12.4881], [3.1801, 6.0169, 13.5264], [4.759, 8.06, 14.5226], [1.437, 5.087, 15.4102], [4.7567, 10.0262, 10.5025], [6.3481, 12.0195, 11.4993], [4.7853, 4.0149, 12.4599], [4.7833, 10.9933, 13.5003], [6.3074, 3.0665, 14.489], [3.182, 10.0042, 15.3117], [6.339, 5.023, 10.5096], [7.9185, 7.0045, 11.5235], [6.3461, 8.996, 12.4911], [6.3276, 6.0322, 13.5624], [7.9314, 8.0633, 14.5156], [4.569, 4.8614, 15.4436], [7.9264, 10.0248, 10.5096], [9.5037, 12.0256, 11.5106], [7.9215, 4.0033, 12.5046], [7.9111, 11.0312, 13.5349], [9.4983, 13.073, 14.5292], [6.3541, 9.9248, 15.3236], [9.5038, 5.0206, 10.5122], [-0.0075, 2.0018, 11.5156], [9.5077, 9.0027, 12.4984], [9.5065, 6.0221, 13.5582], [0.0428, 3.0192, 14.5425], [7.8719, 4.9427, 15.3288], [-0.0036, 5.019, 10.4976], [1.5864, 7.0182, 11.5033], [-0.007, 9.0151, 12.493], [-0.037, 6.0652, 13.473], [1.6108, 8.0505, 14.5187], [9.5751, 9.9972, 15.3013], [2.5296, 3.3332, 16.671]]}}}, "across [001]": {"the hops in one period of r²SCAN's route, each in some orientation and sense": [2, 1], "limiting hop": {"r²SCAN": 2, "PBEsol": 2, "RPBE": 2}, "migration barrier, eV": {"r²SCAN": 2.95, "PBEsol": 2.91, "RPBE": 2.75, "spread": "0.20 eV, or 7% of their mean size"}, "activation energy, with its formation, eV": {"r²SCAN": 3.27, "PBEsol": 3.23, "RPBE": 3.0, "spread": "0.27 eV, or 9% of their mean size"}, "rates": {"r²SCAN unstable mode, i THz": 1.8, "r²SCAN Vineyard prefactor from form 1, in the fixed cell, THz": 7.3, "log10 of the passages over one such saddle each way, per second, over the number of defects in the lowest form": {"100 °C": {"r²SCAN": -27.0, "PBEsol": -26.4, "RPBE": -24.3, "spread": 2.7}, "300 °C": {"r²SCAN": -13.1, "PBEsol": -12.7, "RPBE": -11.3, "spread": 1.8}, "400 °C": {"r²SCAN": -9.2, "PBEsol": -8.9, "RPBE": -7.7, "spread": 1.5}}}, "log10 of the defect's own diffusion coefficient at 300 °C, in cm²/s": {"r²SCAN": -27.3, "PBEsol": -26.8, "RPBE": -25.1}, "log10 of δD, in cm³/s": {"100 °C": {"r²SCAN": -53.1, "PBEsol": -52.4, "RPBE": -49.0, "spread": 4.1}, "300 °C": {"r²SCAN": -37.5, "PBEsol": -37.0, "RPBE": -34.8, "spread": 2.7}, "400 °C": {"r²SCAN": -33.2, "PBEsol": -32.7, "RPBE": -30.8, "spread": 2.4}}, "limiting saddle, in r²SCAN": {"moving atoms": [{"element": "W", "off the straight line": 0.07, "neighbours": {"W": "2 at 2.33, 1 at 2.74, 1 at 3.05"}, "Bader charge": -0.26}], "structure": {"elements, in order": "W71", "positions": [[1.5845, 2.0042, 6.5], [3.169, 4.0085, 7.5021], [3.169, 11.0233, 8.5042], [1.5845, 3.0064, 9.5064], [3.169, 7.0148, 6.5], [4.7535, 9.0191, 7.5021], [4.7535, 6.0127, 8.5042], [3.169, 8.017, 9.5064], [4.7535, 12.0254, 6.5], [6.338, 4.0085, 7.5021], [6.338, 11.0233, 8.5042], [4.7535, 3.0064, 9.5064], [6.338, 7.0148, 6.5], [7.9225, 9.0191, 7.5021], [7.9225, 6.0127, 8.5042], [6.338, 8.017, 9.5064], [7.9225, 12.0254, 6.5], [9.507, 14.0297, 7.5021], [9.507, 11.0233, 8.5042], [7.9225, 13.0276, 9.5064], [9.507, 7.0148, 6.5], [0.0, 4.0085, 7.5021], [0.0, 1.0021, 8.5042], [9.507, 8.017, 9.5064], [0.0, 7.0148, 6.5], [1.5845, 9.0191, 7.5021], [1.5845, 6.0127, 8.5042], [0.0, 8.017, 9.5064], [1.5913, 10.0345, 10.5165], [3.169, 2.0137, 11.5382], [1.5792, 4.0122, 12.5557], [1.599, 1.0223, 13.5589], [3.1689, 3.1226, 14.6509], [-0.003, 9.9351, 15.3107], [3.169, 5.0156, 10.5255], [4.7394, 7.0108, 11.5189], [3.169, 9.0153, 12.5104], [3.169, 6.0143, 13.6051], [4.7487, 8.0406, 14.5378], [1.1377, 5.1409, 15.3711], [4.7466, 10.0345, 10.5165], [6.325, 12.0215, 11.5042], [4.7587, 4.0122, 12.5557], [4.739, 11.0436, 13.5589], [6.4149, 2.9753, 14.4681], [3.169, 9.9756, 15.3383], [6.3276, 5.0119, 10.4953], [7.936, 7.0115, 11.4768], [6.3278, 9.0063, 12.4821], [6.4062, 6.0503, 13.4065], [7.8915, 8.0157, 14.5066], [5.2003, 5.1409, 15.371], [7.9138, 10.0265, 10.493], [9.4935, 12.0222, 11.4768], [7.9383, 3.9772, 12.4709], [7.912, 11.0025, 13.4982], [9.538, 13.0263, 14.5066], [6.341, 9.9352, 15.3107], [9.5156, 5.0159, 10.493], [0.0129, 2.0003, 11.5043], [9.4911, 8.9878, 12.4709], [9.5175, 5.9919, 13.4983], [-0.0769, 2.9753, 14.4682], [7.9809, 4.8506, 15.3204], [0.0104, 5.0119, 10.4953], [1.5985, 7.0108, 11.5189], [0.0101, 9.0062, 12.4821], [-0.0682, 6.0503, 13.4064], [1.5893, 8.0406, 14.5379], [9.4486, 9.861, 15.3206], [3.169, 5.1272, 16.5202]]}}}}, "repeated in a wider and thicker slab of 156 sites, with no vibrations": {"formation energy, eV": {"r²SCAN": 0.29, "PBEsol": 0.29, "RPBE": 0.23}, "migration barrier, eV": {"along [001]": {"r²SCAN": 2.09, "PBEsol": 2.1, "RPBE": 1.9}, "across [001]": {"r²SCAN": 2.97, "PBEsol": 2.93, "RPBE": 2.77}}}, "for reference, copper's adatom on (111), calculated alike": {"migration barrier, eV": {"r²SCAN": 0.05, "PBEsol": 0.05, "RPBE": 0.05}, "activation energy, with its formation, eV": {"r²SCAN": 0.94, "PBEsol": 0.99, "RPBE": 0.75}}, "run_times": ["r²SCAN relaxation of the crystal, and its stresses in each functional, in the DFT code (1 atoms): 14 s on 16 vCPUs (AMD EPYC).", "r²SCAN relaxation of the clean face in the DFT code, 2 runs (10 to 13 atoms): 25 to 48 s each on 16 vCPUs (AMD EPYC, Intel Xeon).", "r²SCAN relaxation, 7 runs (70 to 157 atoms): 11 to 18 s each on one H100.", "r²SCAN single point, with a search for lower electronic states, in the DFT code, 5 runs (70 to 157 atoms): 28 to 69 s each on one H100.", "PBEsol single point, with a search for lower electronic states, in the DFT code, 6 runs (70 to 157 atoms): 17 to 30 s each on one H100.", "RPBE single point, with a search for lower electronic states, in the DFT code, 3 runs (70 to 156 atoms): 18 to 30 s each on one H100.", "r²SCAN vibrations in the DFT code (70 atoms): 37 s on one H100.", "search for forms and paths on a learned potential, 3 runs (71 to 157 atoms): 213 to 3,907 s each on 16 vCPUs (AMD EPYC).", "r²SCAN single points on proposed structures in the DFT code, 2 runs (71 atoms): 111 to 195 s each on 16 vCPUs (AMD EPYC).", "r²SCAN relaxation (71 atoms): 171 s on 16 vCPUs (Intel Xeon 6975P-C).", "r²SCAN climbing-image elastic band in the DFT code, 6 runs (71 to 157 atoms): 61 to 91 s each on one H100.", "r²SCAN climbing-image elastic band in the DFT code, 2 runs (71 to 157 atoms): 1,312 to 10,647 s each on 16 vCPUs (Intel Xeon, Intel Xeon 6975P-C).", "r²SCAN single point, with a search for lower electronic states, in the DFT code, 6 runs (71 to 157 atoms): 428 to 4,084 s each on 16 vCPUs (AMD EPYC, Intel Xeon, Intel Xeon 6975P-C).", "PBEsol single point, with a search for lower electronic states, in the DFT code, 6 runs (71 to 157 atoms): 148 to 400 s each on 16 vCPUs (AMD EPYC, Intel Xeon, Intel Xeon 6975P-C).", "RPBE single point, with a search for lower electronic states, in the DFT code, 9 runs (71 to 157 atoms): 170 to 755 s each on 16 vCPUs (AMD EPYC, AMD EPYC 9755, Intel Xeon, Intel Xeon Platinum 8488C).", "r²SCAN vibrations, for some of the atoms, in the DFT code, 10 runs (71 atoms): 93 to 124 s each on one H100.", "r²SCAN single point, with a search for lower electronic states, in the DFT code, in which at least one calculation stopped for want of memory, 4 runs (156 to 157 atoms): 1,321 to 1,917 s each on 16 vCPUs (AMD EPYC).", "r²SCAN single points on proposed structures in the DFT code (157 atoms): 27 s on one H100.", "PBEsol single point, with a search for lower electronic states, in the DFT code, in which at least one calculation stopped for want of memory, 3 runs (157 atoms): 384 to 690 s each on 16 vCPUs (AMD EPYC, Intel Xeon).", "r²SCAN single point, with a search for lower electronic states, in the DFT code (157 atoms): 1,299 s on 32 vCPUs (Intel Xeon)."]}